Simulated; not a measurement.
{"formula": "Mg6NiO8", "space_group": "Fm-3m", "property": "quasiparticle band gap", "method": {"name": "G₀W₀ from r²SCAN with the DFT code's correction for the incomplete basis, without phonons or spin–orbit coupling", "program": "The DFT code, with the basis correction from", "known_error": "In our tests on 9 compounds of Fe, Co or Ni, G₀W₀ from r²SCAN with the basis correction and the self-energy's diagonal alone missed 9 measured band gaps by 0.3 eV on average (by 35% in the median) and by 0.4 at worst, and was too wide in 8 and too narrow in 1. Spin–orbit coupling was included in 7 of those tests."}, "notes": ["If the gap lies between d levels of Ni, it is among the least sure in GW, and can change by over 0.5 eV with the functional that GW starts from.", "Excitons absorb light below this gap: by some tens of meV in a covalent semiconductor, by up to several tenths of an eV in an oxide, and by 1 to 4 eV where molecular ions or separate groups, such as NO₂⁻ or VO₄³⁻, hold them."], "structure": {"cell": {"a": 8.327}, "sites": [["Mg", "24d", 0, 0.25, 0.25], ["Ni", "4a", 0, 0, 0], ["O", "8c", 0.25, 0.25, 0.25], ["O", "24e", 0.2275, 0, 0]], "relaxed_in": "r²SCAN+U (U = 2.4 eV on Ni)", "starting_structure": "a calculated one from the Alexandria database"}, "values": {"band_gap_eV": 3.91, "gap_type": "indirect", "valence_top_at": "Γ", "conduction_bottom_at": "X", "least_direct_gap_eV": 4.11, "least_direct_gap_at": "X", "numerical_error_eV": 0.25, "quasiparticle_weight_at_valence_top": 0.75, "quasiparticle_weight_at_conduction_bottom": 0.74, "gap_between_the_same_states_in_r²SCAN_eV": 2.06, "gap_between_the_same_states_with_bare_exchange_eV": 11.9}, "ground_state": {"method": "r²SCAN+U", "program": "dft", "energy_above_hull_meV_per_atom": 0, "band_gap_eV": 2.06, "magnetic_order": "none"}, "notes_on_the_results": {"notes": ["G₀W₀ starts from r²SCAN without the U, whose gap on this structure is 2.05 eV.", "On 64 k-points, with the screening and the empty bands cut off at 100 eV, G₀W₀'s gap is an unconverged 4.22 eV between the final edge states. Extrapolating the mesh, from 16 and 64 points, changes that by 0.00 eV. The DFT code's own correction for the incomplete basis, taken from two further runs on that finer mesh, one without it and one with it and with the program's own choice of bands and screening cutoff, changes it by −0.31 eV. The numerical error is about ±0.25 eV, mostly from the basis. The basis's share of that error isn't measured for this crystal, but is taken as 40% of the correction, and at least 0.25 eV.", "The compact d levels of Ni converge very slowly with the basis in GW, so where they form a band edge, the gap rests on the DFT code's correction for that basis, and may be off by a few tenths of an eV.", "As is usual, this G₀W₀ takes only the self-energy's diagonal, and linearises the quasiparticle equation. The weights Z are from the runs without the basis correction.", "The DFT code gives the quasiparticle levels and their correction for the basis, and our own scripts extrapolate them in k-points and interpolate them onto a denser mesh of k-points."]}, "run_times": {"this_property": ["G₀W₀@r²SCAN quasiparticle energies with their ground state, 2 runs (15 atoms, 391 bands, 100 eV screening cutoff): 13 s (16 k-points) and 25 s (4×4×4 k-mesh) on 4 vCPUs.", "r²SCAN+U single point with band energies (15 atoms, 7×7×7 k-mesh, bands at 4 k-points): 8 s on 4 vCPUs (AMD EPYC).", "G₀W₀@r²SCAN quasiparticle energies without the basis correction, with their ground state (15 atoms, 4×4×4 k-mesh, 391 bands, 100 eV screening cutoff): 22 s on 4 vCPUs (Intel Xeon).", "G₀W₀@r²SCAN quasiparticle energies with the basis correction, with their ground state (15 atoms, 4×4×4 k-mesh, 279 bands, 100 eV screening cutoff): 23 s on 4 vCPUs (Intel Xeon).", "Together these used 6.1 vCPU-minutes."]}}